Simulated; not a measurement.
{"formula": "Ga2O3", "space_group": "R-3c", "property": "a dopant's or impurity's charge states, levels and formation energy", "of": {"defect": "P on Ga's site"}, "series": ["Guests on Ga's site in Ga2O3 (R-3c)", "P on Ga's site in different crystals"], "results": {"r²SCAN": {"method": {"name": "r²SCAN supercell at one k-point, searched from several starting structures in PBEsol, corrected for its size, and set against HSE06's band edges, with the energies of the states that are stable or nearly so from a larger supercell of 190 atoms", "program": "VASP 6.6.1 for the supercells and the alignment of the band edges, and our DFT code for the host's permittivities, gap in HSE06 and competing phases, with our own scripts for the search, the relaxations and the size correction", "known_error": "As it's run here, against 16 measured levels of s and p elements on a site (12 in Si or Ge), this method was 0.09 eV off on average, or 7% of the gap (34% at worst), where guessing mid-gap is 31% off. That passed our mark. It gave no value for 2 more. The tests of the method as it's run here weren't blind: the calculation, and our rules for which values count, were refined after results on those cases had been seen, though nothing was fitted to them. Formation energies were checked only for 8 interstitial 3d metals in Si, and were 0.43 eV (16%) from measured ones on average, and mostly too low.", "formation_energies": "They are VASP's, all raised by 0.02 eV, which is our DFT code's difference from it on single points at a charge of +2, each with its own elements. That is because VASP's PAW files here are lighter."}, "values": {"host_band_gap_in_HSE06_eV": 4.64, "stable_charges": null, "transition_levels": [{"charges": "+2/+1", "above_valence_band_eV": null, "below_conduction_band_eV": null}, {"charges": "+1/0", "above_valence_band_eV": null, "below_conduction_band_eV": null}], "formation_energy_with_fermi_level_at_valence_band_top_eV": {"+2": -4.32, "+1": null, "0": 4.28}, "formation_energy_with_fermi_level_in_mid_gap_eV": 0.32, "growth_for_these_energies": {"favours_the_defect": "most", "chemical_potentials_from_elements_at_0_K_eV": {"P": -0.71, "Ga": -0.34}, "in_equilibrium_with": ["solid GaP from the Materials Project", "solid Ga₃O₃(PO₄) from the Materials Project"]}, "unpaired_electrons": {"+2": 0, "+1": 1, "0": 0}}, "bader_charges": {"method": "Bader's partition of r²SCAN's density in our DFT code, on VASP's structures and spins, in units of e. They are usually much smaller than formal charges.", "by_the_cell's_charge": {"+2": {"guest": 3.68, "atom_that_it_replaces": 2.01, "nearest_neighbours": [{"element": "O", "count": 6, "mean_charge": -1.42, "in_the_perfect_crystal": -1.34}]}, "0": {"guest": 2.26, "atom_that_it_replaces": 2.01, "nearest_neighbours": [{"element": "O", "count": 3, "mean_charge": -1.45, "in_the_perfect_crystal": -1.34}]}}}, "second_code": {"method": "Our DFT code repeated the stable states in r²SCAN as single points on VASP's structures and spins, with its own PAW files and its own energies of the elements. It then searched each for a lower electronic state, with the spin free and the atoms held. The structures, the band edges, any change in a larger supercell and any hydrogen-like estimate are taken from the first calculation, so those aren't checked. For a localised carrier only the closed shell at its structure was repeated, since its energy is taken from that.", "formation_energy_from_the_elements_in_mid_gap": {"VASP_eV": -0.08, "dft_eV": -0.06}, "search_by_charge": {"+2": "It found no state more than 0.05 eV lower.", "0": "It found no state more than 0.05 eV lower."}}}, "HSE06": {"method": {"name": "HSE06 supercell at one k-point, with the atoms relaxed from where r²SCAN left them after a search in PBEsol, and corrected for its size, with r²SCAN's changes of energy in a larger supercell of 190 atoms", "program": "Our DFT code, after the semilocal runs in VASP 6.6.1, with our own scripts for the search, the relaxations and the size correction", "known_error": "As it's run here, against 18 measured levels of s and p elements on a site (13 in Si or Ge), this method was 0.08 eV off on average, or 9% of the gap (36% at worst), and mostly too high, where guessing mid-gap is 32% off. That passed our mark. The tests of the method as it's run here weren't blind: the calculation, and our rules for which values count, were refined after results on those cases had been seen, though nothing was fitted to them."}, "values": {"host_band_gap_eV": 4.64, "stable_charges": null, "transition_levels": [{"charges": "+2/0", "above_valence_band_eV": null, "below_conduction_band_eV": null}]}, "second_code": {"method": "For a random sample, VASP repeated this study in HSE06 with its own PAW files, from the same structures of r²SCAN's, which it relaxed. It shares the host's gap, the step from the supercell's k-point to the valence-band top, the permittivity and r²SCAN's changes in a larger supercell. It tried only the spins that r²SCAN had, and made no search for a lower state.", "formation_energy_from_the_elements_in_mid_gap": {"dft_eV": -0.29, "VASP_eV": -0.38, "difference_as_percent": -31.3}, "result": "Neither code has a settled deep level."}}, "DD-RSH-CAM": {"method": {"name": "DD-RSH-CAM supercell at one k-point, with the atoms relaxed from where r²SCAN left them after a search in PBEsol, and corrected for its size, with r²SCAN's changes of energy in a larger supercell of 190 atoms", "program": "Our DFT code, after the semilocal runs in VASP 6.6.1, with our own scripts for the search, the relaxations and the size correction", "known_error": "As it's run here, against 16 measured levels of s and p elements on a site (13 in Si or Ge), this method was 0.10 eV off on average, or 10% of the gap (42% at worst), and mostly too high, where guessing mid-gap is 31% off. That passed our mark. It gave no value for 2 more. The tests of the method as it's run here weren't blind: the calculation, and our rules for which values count, were refined after results on those cases had been seen, though nothing was fitted to them."}, "values": {"host_band_gap_eV": 5.89, "stable_charges": [2, 0], "further_charges_may_be_stable": true, "transition_levels": [{"charges": "+2/0", "above_valence_band_eV": 5.18, "below_conduction_band_eV": 0.72}]}, "second_code": {"method": "For a random sample, VASP repeated this study in DD-RSH-CAM with its own PAW files, from the same structures of r²SCAN's, which it relaxed. It shares the host's gap, the step from the supercell's k-point to the valence-band top, the permittivity and r²SCAN's changes in a larger supercell. It tried only the spins that r²SCAN had, and made no search for a lower state.", "levels_above_valence_band": {"(+2/0)": {"dft_eV": 5.18, "VASP_eV": 5.2, "difference_as_percent_of_the_gap": 0.4}}}}}, "formation_energy_from_the_elements_in_mid_gap": {"about": "The guest comes from its element at 0 K, and any atom that it replaces returns to its own, so no compound limits their chemical potentials. The Fermi level is in the middle of HSE06's gap, and each method has its own lowest charge there. The elements have r²SCAN's structures and magnetic orders in each method, but for weak moments and moves worth under 0.05 eV, and any change that r²SCAN found in a larger supercell is added in each. Unless it's noted otherwise, the r²SCAN and rev-vdW-DF2 values are VASP's, shifted by our DFT code's difference from it on single points in r²SCAN. The HSE06 value comes from the same code and supercells as its levels, with no dispersion forces. The rev-vdW-DF2 value comes from single points in VASP on r²SCAN's structures and spins, at each charge within 0.5 eV of the lowest in r²SCAN. HSE06's and rev-vdW-DF2's formation energies haven't been checked against measurements.", "r²SCAN": {"program": "VASP, shifted towards our DFT code", "charge": 2, "energy_eV": -0.06}, "HSE06": {"program": "our DFT code", "charge": 2, "energy_eV": -0.29, "by_charge_with_fermi_level_at_valence_band_top_eV": {"+2": -4.93}}, "rev-vdW-DF2": {"program": "VASP, shifted towards our DFT code", "charge": 2, "energy_eV": -0.39}, "agreement": {"on_the_sign": "too near zero to tell", "spread_eV": 0.33, "spread_as_percent_of_the_mean_size": 134}}, "explaining_quantities": {"about": "These are for the first supercell, and the charges that came out stable, except those whose energy is only an estimate. Each functional relaxes from the last one's structure, and stops once it's predicted to gain under 8 meV more (16 in r²SCAN, after its first step), so distances may be a few hundredths of an Å off its own minimum, or still the last one's. One k-point can split bonds that should be equal, by as much as 6% for a soft centre in a narrow gap, and so a splitting of that size doesn't show a real distortion. A guest's move off its site may be false too. Orbitals are Kohn–Sham ones at the supercell's one k-point, which misses the band edges, and count from that functional's own valence-band top with no correction for the cell's charge, so they aren't transition levels. The nearest atoms needn't all be bonded.", "host_band_edges_on_r²SCAN's_structure_with_the_mean_potentials_aligned": {"r²SCAN": {"valence_band_top_eV": 0.0, "conduction_band_bottom_eV": 3.54}, "HSE06": {"valence_band_top_eV": -0.8, "conduction_band_bottom_eV": 3.83}}, "host_static_permittivity_in_r²SCAN_principal_values": [12.3, 12.3, 18.1], "r²SCAN": {"moments_and_shares": "within VASP's atomic spheres", "nearest_atoms_of_the_replaced_atom_Å": {"O": [1.93, 1.93, 1.93, 2.07, 2.07, 2.07]}, "by_charge": {"+2": {"is_settled": false, "nearest_atoms_Å": {"O": [1.68, 1.68, 1.68, 1.83, 1.84, 1.84]}, "guest_off_its_site_Å": 0.15, "largest_move_of_a_host_atom_Å": 0.32, "the_cell's_moment_μB": 0, "highest_filled_orbital": {"eV": -0.15, "percent_on_the_guest": 0}, "lowest_empty_orbital": {"eV": 4.46, "percent_on_the_guest": 2}}, "+1": {"is_settled": false, "nearest_atoms_Å": {"O": [1.61, 1.61, 1.61, 2.34, 2.35, 2.35]}, "guest_off_its_site_Å": 0.22, "largest_move_of_a_host_atom_Å": 0.26, "percent_of_the_trapped_carrier_on_the_guest": 35}, "0": {"is_settled": false, "nearest_atoms_Å": {"O": [1.7, 1.71, 1.71, 2.52, 2.52, 2.53]}, "guest_off_its_site_Å": 0.27, "largest_move_of_a_host_atom_Å": 0.27, "the_cell's_moment_μB": 0, "highest_filled_orbital": {"eV": 2.73, "percent_on_the_guest": 35}, "lowest_empty_orbital": {"eV": 4.78, "percent_on_the_guest": 2}}}}, "HSE06": {"moments_and_shares": "Hirshfeld's and Voronoi's, in our DFT code", "nearest_atoms_of_the_replaced_atom_Å": {"O": [1.93, 1.93, 1.93, 2.07, 2.07, 2.07]}, "by_charge": {"+2": {"is_settled": false, "nearest_atoms_Å": {"O": [1.68, 1.68, 1.68, 1.82, 1.83, 1.83]}, "guest_off_its_site_Å": 0.17, "largest_move_of_a_host_atom_Å": 0.34, "the_cell's_moment_μB": 0, "highest_filled_orbital": {"eV": -0.17, "percent_on_the_guest": 0}, "lowest_empty_orbital": {"eV": 5.57, "percent_on_the_guest": 2}}, "0": {"is_settled": false, "nearest_atoms_Å": {"O": [1.68, 1.68, 1.68, 2.54, 2.54, 2.54]}, "guest_off_its_site_Å": 0.28, "largest_move_of_a_host_atom_Å": 0.27, "the_cell's_moment_μB": 0, "highest_filled_orbital": {"eV": 3.06}, "lowest_empty_orbital": {"eV": 5.9, "percent_on_the_guest": 2}}}}, "DD-RSH-CAM": {"moments_and_shares": "Hirshfeld's and Voronoi's, in our DFT code", "nearest_atoms_of_the_replaced_atom_Å": {"O": [1.93, 1.93, 1.93, 2.07, 2.07, 2.07]}, "by_charge": {"+2": {"nearest_atoms_Å": {"O": [1.66, 1.67, 1.67, 1.81, 1.81, 1.81]}, "guest_off_its_site_Å": 0.18, "largest_move_of_a_host_atom_Å": 0.35, "the_cell's_moment_μB": 0, "highest_filled_orbital": {"eV": -0.15, "percent_on_the_guest": 0}, "lowest_empty_orbital": {"eV": 6.92, "percent_on_the_guest": 1}}, "0": {"nearest_atoms_Å": {"O": [1.66, 1.66, 1.66, 2.58, 2.58, 2.58]}, "guest_off_its_site_Å": 0.32, "largest_move_of_a_host_atom_Å": 0.28, "the_cell's_moment_μB": 0, "highest_filled_orbital": {"eV": 3.41, "percent_on_the_guest": 42}, "lowest_empty_orbital": {"eV": 7.23, "percent_on_the_guest": 2}}}}}, "structure": {"host": {"relaxed_in": "r²SCAN", "relaxed_by": "our DFT code", "cell": {"a": 4.986, "c": 13.444}, "sites": [["Ga", "12c", 0, 0, 0.1446], ["O", "18e", 0.3036, 0, 0.25]], "starting_structure": "a measured one from the Crystallography Open Database"}, "defect_in_r²SCAN": {"supercell_vectors_Å": [[-4.986, -8.635, 0.0], [-9.971, 0.0, 0.0], [-4.986, -2.878, -8.962]], "the_16_nearest_atoms_from_the_guest_by_charge_Å": {"+2, not settled": [["O", 0.69, -1.3, -0.81], ["O", 0.78, 1.25, -0.81], ["O", -1.47, 0.06, -0.81], ["O", -0.7, 1.2, 1.19], ["O", -0.69, -1.21, 1.2], ["O", 1.39, 0.0, 1.2], ["Ga", 0.0, 0.0, 2.82], ["Ga", 2.51, 1.44, 0.44], ["Ga", -0.01, -2.89, 0.44], ["Ga", -2.5, 1.46, 0.44], ["Ga", -2.45, -1.43, -1.79], ["Ga", 2.47, -1.4, -1.79], ["Ga", -0.02, 2.84, -1.79], ["O", -1.48, -2.88, -0.98], ["O", 3.24, 0.16, -0.98], ["O", -1.76, 2.73, -0.98]], "+1, not settled": [["O", 0.7, -1.32, -0.6], ["O", 0.8, 1.26, -0.6], ["O", -1.5, 0.06, -0.6], ["O", -0.81, 1.36, 1.72], ["O", 1.59, 0.02, 1.73], ["O", -0.78, -1.39, 1.73], ["Ga", 0.0, 0.0, 2.97], ["Ga", -2.48, 1.49, 0.88], ["Ga", 2.53, 1.41, 0.88], ["Ga", -0.05, -2.9, 0.88], ["Ga", -0.04, 2.89, -1.47], ["Ga", -2.49, -1.48, -1.47], ["Ga", 2.52, -1.42, -1.47], ["O", 3.24, 0.15, -0.6], ["O", -1.75, 2.73, -0.6], ["O", -1.49, -2.88, -0.6]], "0, not settled": [["O", 0.7, -1.39, -0.68], ["O", 0.86, 1.3, -0.68], ["O", -1.56, 0.1, -0.69], ["O", -0.89, 1.43, 1.88], ["O", -0.79, -1.49, 1.88], ["O", 1.68, 0.06, 1.88], ["Ga", 0.0, 0.0, 2.94], ["Ga", 2.52, 1.4, 0.91], ["Ga", -2.47, 1.48, 0.91], ["Ga", -0.05, -2.88, 0.92], ["Ga", -2.49, -1.47, -1.44], ["Ga", -0.03, 2.89, -1.44], ["Ga", 2.52, -1.42, -1.44], ["O", -1.5, -2.87, -0.55], ["O", 3.24, 0.14, -0.56], ["O", -1.74, 2.75, -0.55]]}}}, "notes": {"on all the methods": ["Charges from +2 to 0 were calculated, in a supercell of 80 atoms whose images lie 10.0 Å apart. There, at one mean-value k-point, away from Γ, VASP relaxed 44 defect structures with PBEsol, and then, with r²SCAN, the best at each charge that the defect held. A relaxation stops, often at its first step in the second functional, once it is predicted to gain under 4 meV more in the first or 8 meV in the second (16 after its first step), and that gain is counted. One that runs out of steps may have up to 50 meV left. The size correction (after Kumagai and Oba) uses a static permittivity of 12.3 to 18.1 by axis. Of the structures in PBEsol, 28 began from random distortions, at charges of +2, +1 and 0, and eleven of these came to no usable end. Where PBEsol left other forms near the best there, the lowest few were relaxed in r²SCAN too. Last, three in PBEsol began from the best structure of a nearby charge. That stage found no clearly lower state that is counted.", "No run was made at a negative charge, since the search stops where PBEsol shows no level of the defect's own for more electrons, so such a state isn't ruled out.", "Only the nearest neighbours are listed, so longer bonds may be left out.", "Every value leaves out spin–orbit coupling, which in r²SCAN hardly changes the host's gap.", "The host was relaxed with its symmetry kept. On a coarser k-mesh that both codes took, VASP's gap with the supercell's PAW files differs from our DFT code's in HSE06 by −0.019 eV (−0.4%), and in DD-RSH-CAM by −0.041 eV (−0.7%). The conduction-band bottom is set by our DFT code's gap, so depths below it from VASP's cells would change by as much against VASP's own.", "DD-RSH-CAM's share of exact exchange comes from the electronic permittivity in r²SCAN, and wasn't made self-consistent. Fitted to the screening in the random-phase approximation on r²SCAN's bands, its inverse range is 1.53 Å⁻¹.", "The search can still miss a lower structure. In 91 settled defects of a random sample, twelve further random starting structures at each charge that they held lowered the least energy at some Fermi level by over 0.1 eV in 11, in r²SCAN's first supercell. The median of those falls was 0.4 eV (17% of the gap), and the largest 1.9 eV. Counting unstable charges too, 27 of 424 states fell by over 0.1 eV. This record's values include no such further random structures.", "To scale any error here, 0.1 eV is 2.2% of this crystal's gap in HSE06. The tests and other runs of ours that the methods' notes cite mostly used earlier builds of the programs."], "on r²SCAN": ["Aligned by the mean electrostatic potential, HSE06's valence-band top lies 0.80 eV below r²SCAN's, and its conduction-band bottom 0.29 eV above r²SCAN's, whose gap is 3.54 eV with the supercell's settings. Unless it is said below, a deep level stays put while those edges move, so its depth changes by that edge's shift.", "With r²SCAN, VASP also relaxed the states that are stable or nearly so in a larger supercell, of 190 atoms whose images lie 13.3 Å apart, and corrected them likewise. That changed their energies by −0.06 eV at +2, +0.01 eV at +1 with the electron trapped and −0.06 eV at 0. The results include those changes, while the structures and the relaxation that follows a capture are the first cell's. Any other charge takes the change of the nearest one that was repeated without a trapped carrier. Counting from the valence-band top, the first cell alone gave (+2/+1) at 4.00 eV; (+1/0) unsettled at 4.60 eV. Not all of that is settled.", "The charges' crossing (+2/0) lies 4.30 eV above the valence-band top.", "At a charge of +2, it has 6 O at 1.68 to 1.84 Å, where Ga had 6 O at 1.93 to 2.07 Å. At a charge of 0, it has 3 O at 1.70 Å, where Ga had 6 O at 1.93 to 2.07 Å (of which 3 O are now 2.52 Å away), and lies 0.3 Å off the site. At a charge of +1 the defect has the localised electron. 35% of its orbital is on one P, with 44% in all on five O nearby. The P's 6 bonds to O, of 1.68 to 1.84 Å, change by between −0.07 and +0.51 Å. The P moves 0.37 Å relative to those neighbours.", "The following capture's numbers are only for information, and aren't settled, since the energy of one of its two charges isn't. At a charge of +1 the defect can capture a hole from the valence-band top, which frees 4.08 eV. The atoms then move, by 4.1 amu^½ Å in mass-weighted distance, and give 2.01 eV to phonons, so the emission peaks at 2.07 eV. Of that relaxation, 0.33 eV is the correction for the cell's size, mostly for the ions' polarisation beyond it. The motion and its forces are only those within the cell. By the forces that set off that motion, the phonons' mean energy is 52 meV, and so the Huang–Rhys factor is 39. That makes the band 0.76 eV wide at half its height in the cold, and 0.87 eV at 300 K. The two states' parabolas cross 0.53 eV up, which is the classical barrier to capture without light. Any error in HSE06's gap passes into these energies.", "At a charge of +1 the electron is loosely trapped. In our tests such ones came out up to 1.1 eV deeper than in HSE06, so that charge's energy and levels aren't settled.", "These numbers aren't settled, and are only for information. The charges that came out stable are +2, +1 and 0. With the Fermi level at the valence-band top, the formation energy came out at −0.24 eV at a charge of +1. A localised carrier's energy is from an orbital of the distorted cell without it, and moves with its band edge from r²SCAN to HSE06. Counted from the valence-band top, the runs put the level (+2/+1) at 4.08 eV and the level (+1/0) at 4.52 eV.", "O₂ is taken as no richer than at 1000 K and 1 bar, and all else is at 0 K. With the Fermi level less than 2.16 eV above the valence-band top its energy is below zero, so it would form until it had pushed the Fermi level back.", "HSE06 often makes so wide a gap too narrow, by a few tenths of an eV or, in the widest, by over 2 eV, so levels may lie further from one edge or both than is given, and one just inside the true gap may be missed. The edges' error also passes into the formation energies of charged states, and of those with a shallow or localised carrier.", "The chemical potentials rest on energies at 0 K in r²SCAN, by our DFT code, of the elements, the host and any competing phases, each relaxed within its symmetry and searched for lower magnetic states in small cells. Those phases were picked from lists of known and predicted crystals by earlier calculations and learned potentials' estimates, so one may have been missed. Unmeasured cells that seem to be only the host with a little of the guest weren't counted."], "on HSE06": ["Our DFT code then relaxed the perfect cell and four of the defect's structures in HSE06, on the same lattice. The perfect cell's atoms hardly moved. The valence-band top and the gap of 4.64 eV are HSE06's by our DFT code for the crystal's own cell, whose atoms were relaxed likewise, but on a k-mesh and with its symmetry kept. That hardly changed the gap.", "At each structure's end our DFT code searched for a lower electronic state, with the net spin free. The atoms were held in that search, so it can miss a state that is lower only once they have moved. For the states that count it found none more than 0.03 eV lower.", "With r²SCAN, VASP also relaxed the states that are stable or nearly so in a larger supercell, of 190 atoms whose images lie 13.3 Å apart, and corrected them likewise. That changed their energies by −0.06 eV at +2, +0.01 eV at +1 and −0.06 eV at 0. HSE06 wasn't run in that cell, and its energies at those charges are given the same changes. Any other charge takes the change of the nearest one that was repeated without a trapped carrier. Where its own electron is spread and not trapped, that state takes the change of the one without it.", "As the Fermi level rises through the gap, the defect's charge seems to go from +2 to 0. (+2/0) isn't settled: at a charge of +1, the study in r²SCAN, with self-interaction taken out, traps its electron, and the hybrid binds it less than that study does, and by under 0.6 eV if at all, starting from a structure from that study. Whatever that state's energy, the charges +2 and 0 cross 4.31 eV above the valence-band top and 0.33 eV below the conduction-band bottom. The charge of 0 may not be stable at all, since the state at a charge of +1 may lie lower. No negative state was found to be stable in the gap.", "Counting from the valence-band top, the study from r²SCAN's energies, in the same gap, has (+2/+1) at 4.08 eV; (+1/0) unsettled at 4.52 eV. That study's energy at a charge of +1 isn't plain r²SCAN's, whose self-interaction tends to spread a carrier. The trapped electron's energy is taken from its orbital, as calculated in the same structure without that carrier. Not all of that study's levels are settled.", "At a charge of +2, it has 6 O at 1.68 to 1.83 Å, where Ga had 6 O at 1.93 to 2.07 Å. At a charge of 0, it has 3 O at 1.68 Å, where Ga had 6 O at 1.93 to 2.07 Å (of which 3 O are now 2.54 Å away), and lies 0.3 Å off the site.", "The defect's own relaxation in HSE06 gained 0.02 eV at +2 and 0.03 eV at 0. With self-interaction taken out, the study in r²SCAN traps an electron 0.56 eV from the conduction-band bottom, at a charge of +1. Methods can differ by half an eV or more on such a carrier, even on one structure.", "These further numbers aren't settled. A state at a charge of +1 isn't counted, since a carrier is bound less than in r²SCAN with its self-interaction taken out. If it is counted, then by HSE06's own states, at +2, +1 and 0, (+2/+1) lies 0.00 eV inside the conduction band.", "HSE06 often makes so wide a gap too narrow, by a few tenths of an eV or, in the widest, by over 2 eV, so levels may lie further from one edge or both than is given, and one just inside the true gap may be missed."], "on DD-RSH-CAM": ["Our DFT code then relaxed the perfect cell and four of the defect's structures in DD-RSH-CAM, on the same lattice. The perfect cell's atoms moved by up to 0.01 Å, which gained 0.00 eV, and the defect's structures were given the same moves beforehand. The valence-band top and the gap of 5.89 eV are DD-RSH-CAM's by our DFT code for the crystal's own cell, whose atoms were relaxed likewise, but on a k-mesh and with its symmetry kept. That hardly changed the gap. DD-RSH-CAM's share of exact exchange falls from 100% at short range to 25% at long range, which is the inverse of the crystal's electronic permittivity, and is half way between at 0.3 Å.", "At each structure's end our DFT code searched for a lower electronic state, with the net spin free. The atoms were held in that search, so it can miss a state that is lower only once they have moved. For the states that count it found none more than 0.03 eV lower.", "With r²SCAN, VASP also relaxed the states that are stable or nearly so in a larger supercell, of 190 atoms whose images lie 13.3 Å apart, and corrected them likewise. That changed their energies by −0.06 eV at +2, +0.01 eV at +1 and −0.06 eV at 0. DD-RSH-CAM wasn't run in that cell, and its energies at those charges are given the same changes. Any other charge takes the change of the nearest one that was repeated without a trapped carrier. Where its own electron is spread and not trapped, that state takes the change of the one without it.", "As the Fermi level rises through the gap, the defect's charge goes from +2 to 0. (+2/0) lies 5.18 eV above the valence-band top and 0.72 eV below the conduction-band bottom. It takes more than one electron at once (negative U), and there the charge +1 lies 0.29 eV higher. No negative state was found to be stable in the gap.", "Counting from the valence-band top, the study from r²SCAN's energies, in HSE06's gap of 4.6 eV, has (+2/+1) at 4.08 eV; (+1/0) unsettled at 4.52 eV. That puts (+2/+1) 0.56 eV below HSE06's conduction-band bottom. That study's energy at a charge of +1 isn't plain r²SCAN's, whose self-interaction tends to spread a carrier. The trapped electron's energy is taken from its orbital, as calculated in the same structure without that carrier. Not all of that study's levels are settled.", "At a charge of +2, it has 6 O at 1.66 to 1.81 Å, where Ga had 6 O at 1.93 to 2.07 Å. At a charge of 0, it has 3 O at 1.66 Å, where Ga had 6 O at 1.93 to 2.07 Å (of which 3 O are now 2.58 Å away), and lies 0.3 Å off the site.", "The defect's own relaxation in DD-RSH-CAM gained 0.05 eV at +2, 0.08 eV at +1 and 0.08 eV at 0. With self-interaction taken out, the study in r²SCAN traps an electron 0.56 eV from the conduction-band bottom, at a charge of +1. Methods can differ by half an eV or more on such a carrier, even on one structure.", "The following capture's numbers are only for information, and aren't settled, since one of its two states isn't counted as stable. At a charge of 0 the defect can capture a hole from the valence-band top, which frees 4.89 eV. The atoms then move, by 2.0 amu^½ Å in mass-weighted distance, and give 1.52 eV to phonons, so the emission peaks at 3.37 eV. Of that relaxation, 0.40 eV is the correction for the cell's size, mostly for the ions' polarisation beyond it. The motion and its forces are only those within the cell. By the forces that set off that motion, the phonons' mean energy is 80 meV, and so the Huang–Rhys factor is 19. That makes the band 0.82 eV wide at half its height in the cold, and 0.86 eV at 300 K. The two states' parabolas cross 1.9 eV up, which is the classical barrier to capture without light. Any error in DD-RSH-CAM's gap passes into these energies. This capture is at the level (+1/0), 4.89 eV above the valence-band top and 1.00 eV below the conduction-band bottom. That isn't among the levels above, since the state at a charge of +1 misses being stable by 0.29 eV where it comes nearest. In that state, with one unpaired electron and 47% of the atoms' spin on one P, it has 3 O at 1.58 Å, where Ga had 6 O at 1.93 to 2.07 Å (of which 3 O are now 2.42 Å away), and lies 0.3 Å off the site.", "In our tests on oxides of Zn, Cd or main-group metals, DD-RSH-CAM's gap was usually wider than the measured one, in nine of them by 0.7 eV on average. So this gap may be too wide, and levels may lie nearer one edge or both than is given."]}, "run_times": ["HSE06 single point, with a search for lower states, in our DFT code (80 atoms): 212 s on 8 vCPUs (AMD EPYC).", "HSE06 relaxation, with a search for lower states, in our DFT code (80 atoms): 111 s on 8 vCPUs (AMD EPYC).", "HSE06 band edges of the host in our DFT code (10 atoms): 11 s on 16 vCPUs (AMD EPYC).", "HSE06 relaxation of the host's own cell in our DFT code (10 atoms): 19 s on 8 vCPUs (AMD EPYC).", "HSE06 relaxation, with a search for lower states, in our DFT code, 4 runs (80 atoms): 13 to 16 s each on one H200.", "DD-RSH-CAM single point, with a search for lower states, in our DFT code (80 atoms): 341 s on 8 vCPUs (AMD EPYC).", "DD-RSH-CAM relaxation, with a search for lower states, in our DFT code (80 atoms): 235 s on 8 vCPUs (AMD EPYC).", "DD-RSH-CAM band edges of the host in our DFT code (10 atoms): 16 s on 16 vCPUs (AMD EPYC).", "DD-RSH-CAM relaxation of the host's own cell in our DFT code (10 atoms): 51 s on 8 vCPUs (AMD EPYC).", "DD-RSH-CAM band edges of the host in our DFT code (10 atoms): 34 s on 8 vCPUs (AMD EPYC).", "DD-RSH-CAM relaxation, with a search for lower states, in our DFT code, 4 runs (80 atoms): 21 to 30 s each on one H200.", "DD-RSH-CAM single point, with a search for lower states, in our DFT code (80 atoms): 17 s on one H200.", "HSE06 single point of a reference in our DFT code, 2 runs (4 atoms): 20 to 37 s each on 8 vCPUs (AMD EPYC).", "r²SCAN single point, with a search for lower states, in our DFT code, 4 runs (80 atoms): 33 to 54 s each on 8 vCPUs (AMD EPYC, Intel Xeon).", "r²SCAN single point of a reference in our DFT code, 2 runs (4 atoms): 3 to 4 s each on 8 vCPUs (AMD EPYC)."]}